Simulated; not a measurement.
{"formula": "Hf2Au2Al", "space_group": "Cmmm", "property": "electric field gradients and quadrupole couplings", "method": {"name": "r²SCAN", "program": "dft", "known_error": "These runs use's own PAW data, which differ from the ground state's."}, "notes": ["The gradients are for atoms at rest. Vzz is the tensor's principal value of largest size. A coupling is the size of eQVzz/h, for the isotope's tabulated quadrupole moment Q (Stone, IAEA, INDC(NDS)-0833, 2021).", "Spin–orbit coupling is left out, which can move the gradients at and beside Hf and Au. In our tests it moved some heavy elements' by next to nothing, and Bi's in Bi₂Se₃ by over half."], "caution": "Some of these results are doubtful; see the notes after them.", "structure": {"cell": {"a": 4.443, "b": 13.687, "c": 3.058}, "sites": [["Hf", "4i", 0, 0.1123, 0], ["Au", "4j", 0, 0.3094, 0.5], ["Al", "2c", 0.5, 0, 0.5]], "relaxed_in": "r²SCAN", "starting_structure": "a calculated one from the Alexandria database"}, "values": {"sites": {"Hf": {"Vzz_1e21_V_per_m2": -7.35, "asymmetry": 0.39, "isotope": "177Hf", "quadrupole_coupling_size_MHz": 599, "highest_NQR_line_MHz": 126}, "Au": {"Vzz_1e21_V_per_m2": 36.6, "asymmetry": 0.27, "Vzz_axis": "along c", "isotope": "197Au", "quadrupole_coupling_size_MHz": 484, "highest_NQR_line_MHz": 245}, "Al": {"Vzz_1e21_V_per_m2": 1.61, "asymmetry": 0.02, "isotope": "27Al", "quadrupole_coupling_size_MHz": 5.72, "highest_NQR_line_MHz": 1.71}}}, "ground_state": {"method": "r²SCAN", "program": "dft", "energy_above_hull_meV_per_atom": 108, "magnetic_order": "none"}, "notes_on_the_results": {"notes": ["By Löwdin's projections in the DFT code, Au's d orbitals hold 9.52 electrons, and dxy + dx²−y² − (dxz + dyz)/2 − dz² is −0.07, with z along the axis of Vzz. These counts move charge from anions to cations, so they compare only between sites with like neighbours, and to about 0.03 electron. A positive imbalance makes Vzz more positive, but uneven p orbitals, which aren't counted, often outweigh it.", "The gradient at Au is less sure than the known error says. Those of linear gold(I) were 11 to 38% too small, and those of square-planar gold(III) up to 1.9 mm/s off, most of all where the measured one is near zero.", "At Hf and Al, a coarser mesh of k-points may change the gradient by up to a quarter, or by 0.04 × 10²¹ V/m² where it is small."]}, "run_times": {"this_property": ["r²SCAN single point with electric field gradients (5 atoms, 4,400 k-points): 2.2 min on 4 vCPUs (Intel Xeon).", "r²SCAN single point with electric field gradients on a coarser k-mesh as a check (5 atoms, 1,950 k-points): 31 s on 4 vCPUs (Intel Xeon).", "r²SCAN single point (5 atoms, 972 k-points): 37 s on 4 vCPUs (Intel Xeon).", "Together these used 14 vCPU-minutes."]}}